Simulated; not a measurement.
{"formula": "MgNi2O3", "space_group": "Immm", "property": "band gap and magnetic moments under pressure", "method": {"name": "r²SCAN+U (U = 2.4 eV on Ni), from cells of slightly less and more volume with the shape and atoms relaxed, at 0 K", "program": "dft", "known_error": "In our tests of r²SCAN on nine mostly stiff crystals without moments, the gap's dE/d ln V was on average 1.0 eV from the measured one and its dE/dP 7 meV per GPa, though a soft crystal's error per GPa can be many times that, and those tests say nothing of a magnet's slopes."}, "notes": ["The remaining notes are on the crystal's structure and ground state.", "In our tests on oxides of divalent Mn or Ni, the gap in r²SCAN with a U was mostly too narrow, by up to 1.8 eV.", "r²SCAN+U can choose the wrong magnetic order, or give one to a crystal that really has none."], "structure": {"cell": {"a": 2.97, "b": 4.188, "c": 8.854}, "sites": [["Mg", "2a", 0, 0, 0], ["Ni", "4i", 0, 0, 0.3326], ["O", "2d", 0.5, 0, 0.5], ["O", "4j", 0.5, 0, 0.166]], "relaxed_in": "r²SCAN+U (U = 2.4 eV on Ni)", "starting_structure": "a calculated one from the Open Quantum Materials Database"}, "values": {"gap_slope_with_pressure_meV_per_GPa": 6.2, "gap_slope_with_log_volume_eV": -1.22, "least_direct_gap_slope_with_log_volume_eV": -1.52, "log_moment_slope_with_log_volume": 0.09, "hydrostatic_bulk_modulus_GPa": 196}, "ground_state": {"method": "r²SCAN+U", "program": "dft", "energy_above_hull_meV_per_atom": 3, "band_gap_eV": 3.72, "magnetic_order": "antiferromagnetic"}, "notes_on_the_results": {"notes": ["With 2% less and more volume (steps of 0.02 in ln V), and the shape and atoms relaxed, in the same magnetic order, the pressure changes by +4.10 and −3.76 GPa, which is a bulk modulus of 196 GPa. Each 1% of volume changes a by 0.32%, b by 0.34% and c by 0.34%.", "The r²SCAN+U gap changes by +23 meV when squeezed and by −26 meV when stretched, so dE/d ln V is −1.22 eV and dE/dP is 6.2 meV per GPa.", "The least direct gap changes by +30 meV when squeezed and by −31 meV when stretched, so its dE/d ln V is −1.52 eV and its dE/dP is 7.8 meV per GPa.", "The integral of the spin density's size, which is 0.63 μB per atom, changes by −0.19% when squeezed and by +0.18% when stretched, so d ln m/d ln V is 0.09."]}, "run_times": {"this_property": ["r²SCAN+U relaxation in a fixed cell, 7 runs (12 atoms, 400 k-points, spin-polarised): from 16 s (1 step) to 24 s (3 steps) on 16 vCPUs (AMD EPYC), summing to 2.4 min.", "r²SCAN+U single point with band energies, 3 runs (12 atoms, 400 k-points, bands at 76 k-points, spin-polarised): 10 to 15 s each on 16 vCPUs (AMD EPYC), summing to 38 s.", "Together these used 48 vCPU-minutes."]}}